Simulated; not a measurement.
{"reaction": "LaCp2(NEtMe) → LaCp2 + NEtMe", "what": "Loss of NEtMe from bis(cyclopentadienyl)(ethylmethylamido)lanthanum as a radical, in the gas", "ligands": {"Cp": "cyclopentadienyl", "NEtMe": "ethylmethylamido"}, "about": "Each species is calculated as one uncharged molecule in vacuum, in its lowest form found, whatever its form in a real solid, liquid or vapour. Molecules are chosen to fill series, and some have never been made.", "series": ["Loss of NEtMe from MCp2(NEtMe) as a radical, in the gas", "Loss of X from LaCp2X as a radical, in the gas", "Loss of NEtMe from La(NEtMe)Z2 as a radical, in the gas"], "method": {"program": "The DFT code, in Gaussian basis sets, with all electrons and scalar relativity (X2C).", "structures": "Shapes, conformers and spins were searched with the learned potential OrbMol-v2. The lowest few of each spin were then relaxed in PBE0-D3(BJ), which also gave the harmonic vibrations. That used x2c-TZVPPall on C and H, and the energies' basis on other atoms.", "energies": "Single points on those structures, each with a search for lower electronic states, in x2c-TZVPPall (quadruple zeta from K on) with added diffuse functions, and with no counterpoise correction. Open shells are unrestricted, and so is a singlet where that lowers it. Each species has the spin that is lowest in ωB97M-V, which is the main method. ωB97M(2) is a double hybrid. Its second-order term can fail badly for a partly filled d shell, above all in the first row.", "CCSD(T)": "On restricted Hartree–Fock orbitals, in x2c-TZVPPall, plus MP2's change on going to x2c-QZVPPall with added diffuse functions. Hf to Hg instead have cc-pwCVTZ-PP and cc-pwCVQZ-PP, with core potentials. The valence is correlated, with any shells just under it, and the rest is frozen. It isn't extrapolated to a complete basis.", "thermal_terms": "An ideal gas at 1 bar, of rigid rotors with PBE0-D3(BJ)'s unscaled harmonic vibrations. The entropy of modes under about 100 cm⁻¹ is damped by Grimme's formula. Only one conformer counts, so entropies and free energies of floppy molecules are rough. All the methods share these terms, and the spin–orbit shift.", "charges_and_bond_orders": "Intrinsic charges and spin populations come from the DFT code's own form of intrinsic atomic orbitals, and bond orders are Wiberg–Mayer indices in similar orbitals.", "spin_orbit_coupling": "Its shift is that of self-consistent two-component PBE0, in a triple-zeta basis with spin–orbit core potentials on heavy atoms. A light degenerate radical has its first-order lowering instead, and a free F, Cl or Br atom has its hydride's shift plus that lowering (an atom's from the DFT code's built-in PBE atom)."}, "check_against_measurements": "This reaction counts as unchecked, as the check had too few cases like it. On 30 measured transition metals' bond enthalpies (nearly all to F, Cl or methyl, and none of them to Zr or Hf), ωB97M-V is off by a mean of 18 kJ/mol (4.8%), and passes the marks that were set beforehand.", "check_of_the_search": "Of 139 random reactions that were searched again, with 2.5 times the effort and other random starts, 0 of 263 species and 2 of 32 saddles came out over 4 kJ/mol lower. The largest fall in a barrier was 41 kJ/mol (13%). The reaction enthalpies moved by a mean of 0.1 kJ/mol (0.04%). That leaves out 1 whose repeat hadn't ended.", "doubts": ["Some of these results are doubtful; see the notes after them."], "products_less_reactants": {"enthalpy_at_298_K_kJ_per_mol": {"ωB97M-V": 344.2, "PBE0-D3(BJ)": 319.4, "r²SCAN-D4": 312.5, "ωB97M(2)": 338.1, "CCSD(T)": 346.4}, "its_parts_kJ_per_mol": {"ωB97M-V electronic energy": 353.0, "spin–orbit shift": -0.1, "PBE0-D3(BJ) zero-point energy": -8.8, "heating to 298 K": 0.1}, "ωB97M-V_Gibbs_energy_at_1_bar_kJ_per_mol": {"298 K": 285, "500 K": 243, "700 K": 201}, "D3(BJ)_dispersion's_part_of_PBE0's_value_kJ_per_mol": 21.9}, "the_broken_bond_in_PBE0-D3(BJ)": {"ligand": "NEtMe", "distances_Å": {"La–N": 2.264}, "bond_order": 0.97, "relaxed_force_constant_N_per_m": 191, "ligand's_intrinsic_charge_e": -0.31, "ligand's_Bader_charge_e": -0.64, "electronic_energy_to_part_the_unrelaxed_fragments_kJ_per_mol": 344, "their_relaxation_afterwards_kJ_per_mol": {"the rest": -7, "the ligand": -10}}, "ceilings_on_the_rate": {"method": "A rough ceiling, as no path was searched: the equilibrium constant, times the rate at which the two products would rejoin if every collision of hard spheres 5 Å across did so, and at most kT/h. A barrier to rejoining, a change of spin or the need to line up makes the real rate lower, perhaps by powers of ten. It's the forward rate alone, in the high-pressure limit, so a small molecule at a reactor's pressure can be far slower, and a surface far faster. The rates aren't checked against measurements, and an error of 10 kJ/mol changes one 8-fold at 300 °C. The methods share their entropies, whose error can be tenfold too, and isn't in the spread.", "200 °C": {"log10_of_the_rate_per_s": {"ωB97M-V": -17.7, "PBE0-D3(BJ)": -14.9, "r²SCAN-D4": -14.2, "ωB97M(2)": -17.0, "CCSD(T)": -17.9}, "spread_across_methods_in_powers_of_ten": 3.7, "in_ωB97M-V": {"set_by": "the products' parting", "ΔH_kJ_per_mol": 342, "log10_of_the_prefactor_of_exp(−ΔH/RT)_per_s": 20.1}}, "300 °C": {"log10_of_the_rate_per_s": {"ωB97M-V": -11.0, "PBE0-D3(BJ)": -8.8, "r²SCAN-D4": -8.1, "ωB97M(2)": -10.5, "CCSD(T)": -11.2}, "spread_across_methods_in_powers_of_ten": 3.1, "in_ωB97M-V": {"set_by": "the products' parting", "ΔH_kJ_per_mol": 341, "log10_of_the_prefactor_of_exp(−ΔH/RT)_per_s": 20.1}}, "400 °C": {"log10_of_the_rate_per_s": {"ωB97M-V": -6.4, "PBE0-D3(BJ)": -4.5, "r²SCAN-D4": -3.9, "ωB97M(2)": -5.9, "CCSD(T)": -6.5}, "spread_across_methods_in_powers_of_ten": 2.6, "in_ωB97M-V": {"set_by": "the products' parting", "ΔH_kJ_per_mol": 340, "log10_of_the_prefactor_of_exp(−ΔH/RT)_per_s": 20.0}}}, "species": [{"species": "LaCp2(NEtMe)", "name": "bis(cyclopentadienyl)(ethylmethylamido)lanthanum", "formula": "C13H18LaN", "spin": "singlet", "starts_relaxed": {"by the learned potential": 32, "by DFT, until clearly higher": 2}, "in_PBE0-D3(BJ)": {"bonds_to_the_centre": [{"ligand": "Cp", "count": 1, "binds": "by 5 of its 5 possible donor atoms", "distances_Å": {"La–C": [2.824, 2.827, 2.838, 2.861, 2.861]}, "sum_of_those_bonds'_orders": 0.97, "ligand's_intrinsic_charge_e": -0.44}, {"ligand": "Cp", "count": 1, "binds": "by 5 of its 5 possible donor atoms", "distances_Å": {"La–C": [2.781, 2.792, 2.804, 2.812, 2.825]}, "sum_of_those_bonds'_orders": 1.08, "ligand's_intrinsic_charge_e": -0.38}, {"ligand": "NEtMe", "count": 1, "distances_Å": {"La–N": 2.264}, "bond_order": 0.97, "relaxed_force_constant_N_per_m": 191, "ligand's_intrinsic_charge_e": -0.31}], "angles_degrees": {"Cp–La–Cp": [126], "Cp–La–N": [106, 122]}, "centre's_charge_e": {"intrinsic": 1.14, "Bader": 1.92}, "dipole_moment_D": 1.78, "highest_filled_level_eV": -5.62, "orbital_gap_eV": 4.42, "zero_point_energy_kJ_per_mol": 723.1, "entropy_at_298_K_J_per_mol_K": 555, "strongest_harmonic_infrared_bands_[cm⁻¹,km/mol]": [[780, 304], [787, 148], [1039, 74], [2936, 119], [2948, 153]], "atoms_Å": "La 0.000 0.000 0.000; C -0.590 -2.756 0.493; C 0.626 -2.498 1.159; C 0.352 -1.661 2.260; C -1.026 -1.380 2.258; C -1.609 -2.060 1.164; H -0.715 -3.377 -0.382; H 1.592 -2.908 0.898; H 1.073 -1.304 2.982; H -1.555 -0.789 2.994; H -2.660 -2.070 0.910; C -0.813 -0.771 -2.558; C -0.993 0.628 -2.555; C 0.280 1.234 -2.526; C 1.245 0.212 -2.504; C 0.571 -1.028 -2.521; H -1.596 -1.514 -2.594; H -1.941 1.145 -2.603; H 0.478 2.296 -2.518; H 2.317 0.351 -2.487; H 1.035 -2.004 -2.531; C 2.073 1.753 3.083; C 0.977 1.987 2.050; N 1.331 1.700 0.682; C 2.330 2.592 0.162; H 1.700 1.918 4.096; H 2.912 2.432 2.924; H 2.451 0.731 3.013; H 0.112 1.355 2.340; H 0.611 3.024 2.152; H 3.310 2.483 0.649; H 2.482 2.407 -0.903; H 2.036 3.649 0.276"}}, {"species": "LaCp2", "name": "bis(cyclopentadienyl)lanthanum", "formula": "C10H10La", "spin": "doublet", "⟨S²⟩_in_ωB97M-V": 0.751, "starts_relaxed": {"by the learned potential": 32, "by DFT, until clearly higher": 2}, "in_PBE0-D3(BJ)": {"bonds_to_the_centre": [{"ligand": "Cp", "count": 1, "binds": "by 5 of its 5 possible donor atoms", "distances_Å": {"La–C": [2.745, 2.759, 2.76, 2.773, 2.783]}, "sum_of_those_bonds'_orders": 1.26, "ligand's_intrinsic_charge_e": -0.35}, {"ligand": "Cp", "count": 1, "binds": "by 5 of its 5 possible donor atoms", "distances_Å": {"La–C": [2.728, 2.752, 2.758, 2.793, 2.802]}, "sum_of_those_bonds'_orders": 1.25, "ligand's_intrinsic_charge_e": -0.35}], "angles_degrees": {"Cp–La–Cp": [129]}, "centre's_charge_e": {"intrinsic": 0.71, "Bader": 1.33}, "centre's_intrinsic_spin_population": 0.95, "dipole_moment_D": 2.79, "highest_filled_level_eV": -3.16, "orbital_gap_eV": 1.9, "zero_point_energy_kJ_per_mol": 436.6, "entropy_at_298_K_J_per_mol_K": 441, "strongest_harmonic_infrared_bands_[cm⁻¹,km/mol]": [[261, 32], [764, 126], [778, 149], [796, 33], [1033, 91]], "atoms_Å": "La 0.000 0.000 0.000; C 1.328 -2.401 0.289; C 1.629 -1.962 -1.016; C 0.455 -2.049 -1.793; C -0.576 -2.543 -0.972; C -0.040 -2.754 0.316; H 2.026 -2.481 1.109; H 2.596 -1.629 -1.365; H 0.362 -1.790 -2.837; H -1.592 -2.738 -1.283; H -0.574 -3.156 1.167; C 0.038 2.046 -1.839; C -0.129 2.722 -0.611; C 1.061 2.590 0.130; C 1.968 1.827 -0.629; C 1.338 1.495 -1.848; H -0.683 1.994 -2.641; H -1.011 3.268 -0.305; H 1.253 3.006 1.110; H 2.974 1.563 -0.339; H 1.782 0.935 -2.658"}}, {"species": "NEtMe", "name": "ethylmethylaminyl radical", "formula": "C3H8N", "smiles": "CC[N]C", "spin": "doublet", "⟨S²⟩_in_ωB97M-V": 0.754}], "notes_on_the_results": {"doubts": ["CCSD(T) is unsure for LaCp2, whose T1 diagnostic is 0.070."]}, "run_times": ["search over shapes, conformers and spins, with the learned potential OrbMol-v2, 3 runs (12 to 33 atoms): 22 to 311 s each on 4 vCPUs (AMD EPYC, Intel Xeon).", "PBE0-D3(BJ) relaxations and vibrations, in the DFT code, 2 runs (21 to 33 atoms): 525 to 871 s each on 16 vCPUs (AMD EPYC).", "single points in four functionals, with PBE0's charges and bond orders, in the DFT code, 2 runs (21 to 33 atoms): 351 to 377 s each on 16 vCPUs (AMD EPYC).", "PBE0-D3(BJ) relaxations and vibrations, in the DFT code (12 atoms): 32 s on 4 vCPUs (AMD EPYC).", "single points in four functionals, with PBE0's charges and bond orders, in the DFT code (12 atoms): 47 s on 4 vCPUs (AMD EPYC).", "PBE0 single points without and with spin–orbit coupling, in the DFT code (33 atoms): 47 s on 16 vCPUs (AMD EPYC).", "CCSD(T) in a triple-zeta basis, and MP2 in a quadruple-zeta one, in the DFT code (33 atoms): 97 s on one H200.", "PBE0 single points without and with spin–orbit coupling, in the DFT code (21 atoms): 123 s on 8 vCPUs (AMD EPYC).", "CCSD(T) in a triple-zeta basis, and MP2 in a quadruple-zeta one, in the DFT code (21 atoms): 235 s on one H100.", "PBE0 single points without and with spin–orbit coupling, in the DFT code (12 atoms): 33 s on 4 vCPUs (AMD EPYC).", "CCSD(T) in a triple-zeta basis, and MP2 in a quadruple-zeta one, in the DFT code (12 atoms): 94 s on 8 vCPUs (AMD EPYC).", "PBE0-D3(BJ) single points of the two unrelaxed fragments, in the DFT code (21 atoms): 52 s on 16 vCPUs (AMD EPYC)."]}